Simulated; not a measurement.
{"formula": "Sr5V3O12F", "space_group": "P6_3/m", "property": "point defect", "of": {"defect": "La on Sr's site", "site": ["Sr", "4f", "1/3", "2/3", 0.0011]}, "method": {"name": "r²SCAN supercell at one k-point, searched from several starting structures in PBEsol, corrected for its size, and set against HSE06's band edges", "program": "VASP 6.6.1, with our DFT code for the band edges and the permittivity, and pydefect 0.10.1 for the correction"}, "notes": ["Charges from +1 to −1 were calculated, in a supercell of 84 atoms whose images lie 10.0 Å apart. There, at one mean-value k-point, away from Γ, VASP relaxed twelve defect structures with PBEsol, and then, with r²SCAN, the best at each charge that the defect held. A relaxation stops, often at its first step in the second functional, once it is predicted to gain under 4 meV more in the first or 8 meV in the second, and that gain is counted. One that runs out of steps may have up to 50 meV left. The size correction (after Kumagai and Oba) uses a static permittivity of 8.3 to 10.6 by axis. Of two sites it is on the one that is lowest at a charge of +1, by 0.05 eV in PBEsol. Its other charges were started only there, and on another site its levels may differ.", "Only the nearest neighbours are listed, so longer bonds may be left out. In such a compound of V, HSE06's gap may be too wide as well as too narrow, and the levels' depths err with it. The edges' error also passes into the formation energies of charged states, and of those with a shallow or localised carrier.", "The remaining notes are on the crystal's structure and ground state.", "In our tests on thirteen oxides of pentavalent V, the gap in r²SCAN was from 13% narrower than the measured one to 30% wider, and more often wider."], "caution": "Some of these results are doubtful; see the notes after them.", "structure": {"cell": {"a": 10.008, "c": 7.43}, "sites": [["Sr", "4f", "1/3", "2/3", 0.0011], ["Sr", "6h", 0.0097, 0.2494, 0.25], ["V", "6h", 0.3991, 0.3678, 0.25], ["O", "6h", 0.1656, 0.6825, 0.25], ["O", "6h", 0.5297, 0.1268, 0.25], ["O", "12i", 0.0918, 0.3411, 0.5675], ["F", "2a", 0, 0, 0.25]], "relaxed_in": "r²SCAN", "starting_structure": "a calculated one from the Materials Project"}, "values": {"host_band_gap_eV": 5.66, "stable_charges": [1, 0], "further_charges_may_be_stable": true, "transition_levels": [{"charges": "+1/0", "above_valence_band_eV": 4.68, "below_conduction_band_eV": 0.98}], "formation_energy_with_fermi_level_at_valence_band_top_eV": {"+1": -3.94, "0": 0.74}, "formation_energy_with_fermi_level_in_mid_gap_eV": -1.11, "growth_for_these_energies": {"favours_the_defect": "most", "chemical_potentials_from_elements_at_0_K_eV": {"La": -4.19, "Sr": -3.23}, "in_equilibrium_with": ["solid LaOF from the Materials Project", "solid LaVO₃", "solid La₁₁V₄O₂₆ from the Materials Project"]}, "unpaired_electrons": {"+1": 0, "0": 1}, "capture_of_a_carrier": {"charge_before": 0, "captures": "hole", "zero_phonon_line_eV": 4.68, "relaxation_energy_eV": 0.45, "mean_phonon_energy_meV": 83, "huang_rhys_factor": 5.5, "classical_barrier_to_nonradiative_capture_eV": 9.88, "emission_peak_if_radiative_eV": 4.23, "emission_width_at_300_K_eV": 0.47}}, "ground_state": {"method": "r²SCAN", "program": "our DFT code", "energy_above_hull_meV_per_atom": 0, "magnetic_order": "none"}, "notes_on_the_results": {"notes": ["Aligned by the mean electrostatic potential, HSE06's valence-band top lies 0.70 eV below r²SCAN's, and its conduction-band bottom 0.58 eV above r²SCAN's, whose gap is 4.38 eV with the supercell's settings. Unless it is said below, a deep level stays put while those edges move, so its depth changes by that edge's shift.", "At a charge of +1, it has 9 O at 2.46 to 2.88 Å, where Sr had 9 O at 2.56 to 2.97 Å. At a charge of 0, with one unpaired electron and 63% of the atoms' spin on three V, it has 9 O at 2.48 to 2.87 Å, where Sr had 9 O at 2.56 to 2.97 Å.", "At a charge of 0 the defect can capture a hole from the valence-band top, which frees 4.68 eV. The atoms then move, by 1.0 amu^½ Å in mass-weighted distance, and give 0.45 eV to phonons, so the emission peaks at 4.23 eV. Of that relaxation, 0.30 eV is the correction for the cell's size, mostly for the ions' polarisation beyond it. The motion and its forces are only those within the cell. By the forces that set off that motion, the phonons' mean energy is 83 meV, and so the Huang–Rhys factor is 5.5. That makes the band 0.46 eV wide at half its height in the cold, and 0.47 eV at 300 K. The two states' parabolas cross 9.9 eV up, which is the classical barrier to capture without light. Any error in HSE06's gap passes into these energies. Stiff modes rule the phonons' mean energy, so the Huang–Rhys factor is a lower bound. The hole is taken from its band's edge, though by this method it first traps itself in this crystal, by 0.60 eV, which would lower the zero-phonon line by as much. In our tests in GaN, this method's emission peaks were 0.15 to 0.9 eV too low.", "Where La has a partly filled d or f shell, its levels are less sure, since r²SCAN misplaces such a shell. At a charge of −1 the extra electrons spread widely from each of the search's usual starting structures that settled in PBEsol, whose conduction band lies too low. A DX centre isn't ruled out.", "These further numbers aren't settled. A state at a charge of −1 isn't counted, since a carrier is too loosely held for this method to be trusted on its energy. If it is counted, then by r²SCAN's own states, at +1, 0 and −1, (0/−1) lies 0.11 eV below the conduction-band bottom. A carrier in a wide orbital is counted from its band edge there, and moves with it from r²SCAN to HSE06. The energy of so spread an electron depends on the cell. At its one k-point, the perfect crystal's lowest empty level lies 0.00 eV above the conduction-band bottom.", "F₂ and O₂ are taken as no richer than at 1000 K and 1 bar, and all else is at 0 K. With the Fermi level less than 3.94 eV above the valence-band top its energy is below zero, so it would form until it had pushed the Fermi level back."], "on_the_method": {"known_error": "Twenty donors' levels were 0.15 eV from measured ones on average, but the seven deeper than 0.1 eV were 0.4 off and the worst 1.4; formation energies were 0.5 eV off for Schottky and Frenkel pairs, nearly all in halides, and a like calculation of neutral oxygen vacancies was 0.8 eV off."}}, "run_times": {"this_property": ["Our DFT code, r²SCAN single point (42 atoms, 3×3×3 k-mesh): 19 s on 4 vCPUs (AMD EPYC).", "Our DFT code, HSE06 single point with band energies (42 atoms, 12 k-points, bands at 6 k-points): 4.7 min on 16 vCPUs (AMD EPYC).", "Our DFT code, r²SCAN single point with band energies (42 atoms, 36 k-points, bands at 4 k-points): 13 s on 16 vCPUs (AMD EPYC).", "Our DFT code, r²SCAN DFPT Γ-point phonons, permittivity and Born charges with their ground state (42 atoms, 3×3×3 k-mesh, further k-points of its own for the field's response): 3.0 min on 16 vCPUs (AMD EPYC).", "pydefect, finite-size charge corrections, 15 runs: 2 to 3 s each on 4 vCPUs (AMD EPYC), summing to 38 s.", "Its runs, timed or not, include those on the perfect crystal, and any on an element, but not those behind its hull of competing phases."]}}